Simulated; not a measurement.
{"formula": "Tl3Al13S21", "space_group": "Cm", "property": "relaxed structure and formation energy", "method": {"name": "r²SCAN", "program": "our DFT code", "known_error": "On compounds other than oxides and halides in our tests, it missed measured formation enthalpies by 0.06 eV per atom and volumes by 1.6% on average. Its competing phases and elements may have used any of our builds. Put on one zero, their energies agreed within 0.13 meV per atom in nine of ten, but about one magnetic run in fifty ended in another state."}, "notes": ["A learned potential took the relaxation's first steps, and DFT finished it. No distortion of lower symmetry was looked for, except any that an order of spins or orbitals brings, so the crystal may be unstable against one.", "The values with spin–orbit coupling rest on a further run, with no atom moved. All the others leave it out. In our tests on six compounds, our DFT code and VASP differed by 0.01 eV per atom on average in the coupling's effect on the formation energy.", "The hull is built from a list of measured and predicted phases of these elements, in the same method. Most of those were relaxed by a learned potential and then loosely by DFT, which in a few left the potential's cell as it was.", "Without spin–orbit coupling, which lowers free atoms of Tl, Pb, Bi and Po, the cohesive energy is too high.", "A label such as Tl1 counts that element's sites, in the structure's order.", "The formation energy is relative to hcp Tl, fcc Al and orthorhombic S₈.", "Our list of phases has no other structure of this formula, so none was compared.", "The gap in r²SCAN is typically 20 to 30% too narrow, by our tests.", "With spin–orbit coupling a gap in r²SCAN is usually too narrow, so it needn't be nearer the real one than the gap without."], "caution": "Some of these results are doubtful; see the notes after them.", "structure": {"cell": {"a": 25.377, "b": 15.017, "c": 9.315, "beta": 103.71}, "sites": [["Tl", "2a", 0, 0, 0], ["Tl", "2a", 0.0698, 0, 0.5511], ["Tl", "2a", 0.2912, 0, 0.6268], ["Tl", "2a", 0.3605, 0, 0.2058], ["Tl", "2a", 0.6331, 0, 0.3172], ["Tl", "2a", 0.7637, 0, 0.9847], ["Al", "2a", 0.5887, 0, 0.8818], ["Al", "2a", 0.8964, 0, 0.553], ["Al", "4b", 0.0203, 0.3715, 0.5419], ["Al", "4b", 0.0319, 0.2497, 0.2268], ["Al", "4b", 0.0936, 0.2665, 0.8953], ["Al", "4b", 0.1517, 0.2537, 0.5598], ["Al", "4b", 0.1634, 0.1211, 0.2255], ["Al", "4b", 0.2124, 0.1242, 0.8816], ["Al", "4b", 0.2674, 0.3757, 0.5326], ["Al", "4b", 0.2803, 0.2497, 0.225], ["Al", "4b", 0.3423, 0.2537, 0.8914], ["Al", "4b", 0.3975, 0.2663, 0.5574], ["Al", "4b", 0.4084, 0.3732, 0.2162], ["Al", "4b", 0.4609, 0.1269, 0.8806], ["S", "2a", 0.1215, 0, 0.2773], ["S", "2a", 0.2594, 0, 0.9499], ["S", "2a", 0.5085, 0, 0.9588], ["S", "2a", 0.5653, 0, 0.629], ["S", "2a", 0.8163, 0, 0.6292], ["S", "2a", 0.8742, 0, 0.299], ["S", "4b", 0.0056, 0.3786, 0.3011], ["S", "4b", 0.0138, 0.253, 0.9684], ["S", "4b", 0.0715, 0.2529, 0.6419], ["S", "4b", 0.1246, 0.2443, 0.3051], ["S", "4b", 0.1352, 0.1339, 0.9692], ["S", "4b", 0.139, 0.3862, 0.9788], ["S", "4b", 0.188, 0.1229, 0.6369], ["S", "4b", 0.1938, 0.3813, 0.6215], ["S", "4b", 0.2496, 0.3769, 0.2881], ["S", "4b", 0.2529, 0.1219, 0.3008], ["S", "4b", 0.2628, 0.2478, 0.9685], ["S", "4b", 0.319, 0.2539, 0.6348], ["S", "4b", 0.3743, 0.2485, 0.306], ["S", "4b", 0.3785, 0.3825, 0.9732], ["S", "4b", 0.3837, 0.1231, 0.9467], ["S", "4b", 0.4423, 0.133, 0.627], ["S", "4b", 0.4473, 0.3827, 0.6376], ["S", "4b", 0.4986, 0.3782, 0.2837]], "relaxed_in": "r²SCAN", "before_relaxation": {"source": "a measured one from the Crystallography Open Database", "space_group": "Cm", "cell": {"a": 25.242, "b": 14.9, "c": 9.259, "beta": 103.81}, "sites": [["Tl", "2a", 0, 0, 0], ["Tl", "2a", 0.0688, 0, 0.5687], ["Tl", "2a", 0.2952, 0, 0.6383], ["Tl", "2a", 0.3638, 0, 0.2254], ["Tl", "2a", 0.6317, 0, 0.3184], ["Tl", "2a", 0.7604, 0, 0.9777], ["Al", "2a", 0.5887, 0, 0.8887], ["Al", "2a", 0.896, 0, 0.5613], ["Al", "4b", 0.019, 0.3707, 0.5482], ["Al", "4b", 0.0307, 0.2478, 0.234], ["Al", "4b", 0.0928, 0.2651, 0.9029], ["Al", "4b", 0.1512, 0.2531, 0.5683], ["Al", "4b", 0.1625, 0.1204, 0.2345], ["Al", "4b", 0.212, 0.1238, 0.8893], ["Al", "4b", 0.2661, 0.3759, 0.5407], ["Al", "4b", 0.2794, 0.2509, 0.2314], ["Al", "4b", 0.3416, 0.2529, 0.8995], ["Al", "4b", 0.397, 0.265, 0.5646], ["Al", "4b", 0.4085, 0.3728, 0.2227], ["Al", "4b", 0.4605, 0.127, 0.8879], ["S", "2a", 0.1206, 0, 0.2895], ["S", "2a", 0.2609, 0, 0.9623], ["S", "2a", 0.5091, 0, 0.9701], ["S", "2a", 0.5662, 0, 0.6366], ["S", "2a", 0.8165, 0, 0.641], ["S", "2a", 0.8726, 0, 0.307], ["S", "4b", 0.004, 0.3793, 0.3065], ["S", "4b", 0.0126, 0.2511, 0.9756], ["S", "4b", 0.0705, 0.2522, 0.6482], ["S", "4b", 0.1242, 0.2461, 0.3118], ["S", "4b", 0.1345, 0.132, 0.9768], ["S", "4b", 0.1388, 0.3855, 0.9868], ["S", "4b", 0.1877, 0.1221, 0.6438], ["S", "4b", 0.1934, 0.3821, 0.6316], ["S", "4b", 0.2483, 0.3785, 0.2963], ["S", "4b", 0.2526, 0.1216, 0.3097], ["S", "4b", 0.2613, 0.2498, 0.9754], ["S", "4b", 0.3184, 0.2524, 0.6421], ["S", "4b", 0.3738, 0.2473, 0.3116], ["S", "4b", 0.3787, 0.3828, 0.9804], ["S", "4b", 0.3831, 0.1226, 0.9551], ["S", "4b", 0.4413, 0.1312, 0.6342], ["S", "4b", 0.4477, 0.3812, 0.6454], ["S", "4b", 0.4984, 0.3797, 0.2945]]}}, "values": {"formation_energy_eV_per_atom": -1.2, "energy_above_hull_meV_per_atom": 0, "cohesive_energy_eV_per_atom": 4.31, "band_gap_eV": 3.53, "gap_is_direct": false, "least_direct_gap_eV": 3.56, "density_g_per_cm3": 3.15, "volume_Å3_per_atom": 23.3, "magnetic_order": "none", "formation_energy_with_spin_orbit_eV_per_atom": -1.186, "band_gap_with_spin_orbit_eV": 3.29, "least_direct_gap_with_spin_orbit_eV": 3.3, "dimensions_of_bonding": 3, "is_polar": true, "nearest_neighbours_Å": {"Al–S": 2.18, "Tl–S": 3.06}, "neighbours": {"Tl1 and Tl3": "9 S at 3.22 to 3.88 Å [more S from 4.04 Å]", "Tl2 and Tl4": "5 S at 3.06 to 3.57 Å [more S from 3.82 Å]", "Tl5": "12 S at 3.39 to 4.02 Å and 3 Al (1 at 3.94 and 2 at 3.98 Å) [TlS₁₂ anticuboctahedron]", "Tl6": "12 S at 3.43 to 3.86 Å [TlS₁₂ anticuboctahedron]", "Al1, Al2, Al3, Al4, Al5, Al6, Al7, Al8, Al9, Al10, Al11, Al12, Al13 and Al14": "4 S at 2.18 to 2.34 Å [AlS₄ tetrahedron, angles 100 to 124°]", "S1, S14 and S21": "2 Al at 2.19 to 2.23 Å (106 to 110° apart) and 2 Tl (1 at 3.13 to 3.39 and 1 at 3.52 to 3.86 Å)", "S2, S13 and S24": "2 Al at 2.21 to 2.23 Å (109 to 114° apart) and 2 Tl at 3.06 to 3.45 Å", "S3, S4, S5, S8, S10 and S17": "3 Al at 2.28 to 2.34 Å and 1 Tl at 3.71 to 4.02 Å", "S6": "3 Al at 2.30 Å and 1 Tl at 3.54 Å", "S7": "2 Al at 2.19 and 2.21 Å (107° apart) and 1 Tl at 3.69 Å", "S9, S11, S18, S19 and S22": "3 Al at 2.27 to 2.34 Å", "S12, S15, S16, S20 and S23": "2 Al at 2.18 to 2.22 Å (106 to 108° apart) and 2 Tl at 3.43 to 3.82 Å"}, "shortest_distances_of_other_pairs_Å": {"Al–Al": 3.51, "Tl–Al": 3.91}, "lowest_mixture_of_other_formulas": [{"formula": "Tl3Al7S12", "space_group": "P2_1", "share_of_atoms": 0.595, "formation_energy_eV_per_atom": -1.16, "structure_is_from": "the Materials Project"}, {"formula": "Al2S3", "space_group": "I4_1/amd", "share_of_atoms": 0.405, "formation_energy_eV_per_atom": -1.244, "structure_is_from": "the Materials Project"}], "energy_above_that_mixture_meV_per_atom": -6}, "measured": ["Measured at 295 K: a = 25.242 Å, b = 14.900 Å, c = 9.259 Å and β = 103.81° (Acta Chemica Scandinavica, 1991; COD 1559526). The relaxed volume is 2.0% larger. In the measured cell, the relaxed fractional coordinates put every atom within 0.14 Å of its measured place.", "Measured: volume 22.85 Å³/atom (295 K, diffraction)."], "notes_on_the_results": {"notes": ["Through its 5 to 12 S, each Tl shares faces with 1 Tl and 0 to 1 Al, edges with 1 to 2 Tl and 0 to 9 Al, and corners with 9 to 12 Al. Through its 4 S, each Al shares a face with 0 to 1 Tl, edges with 0 to 2 Tl, and corners with 0 to 5 Tl and 6 to 7 Al (Al–S–Al 104 to 115°).", "The relaxed crystal is itself among the listed phases, one from the Materials Project, and the Materials Project or the COD lists a sample in its space group.", "No moments survive from a start with parallel spins.", "The band gap is indirect, from the zone-boundary point k = (0.5, 0.5, −0.5) to a point near k = (0.15, 0, −0.34). At their nearest, the two edges' k-points lie 0.24 Å⁻¹ apart. The least direct gap lies at a point near k = (0.15, 0, −0.42). Here k is in the reciprocal axes of the conventional cell.", "Its band edges weren't searched for again with spin–orbit coupling, so its gap with that may be too wide."]}, "run_times": {"relaxation_and_ground_state": ["The learned potential PET-MAD, first guess at the structure, which DFT may not use (74 atoms): 24 s on 4 vCPUs (Intel Xeon).", "Our DFT code, r²SCAN single point, 2 runs (74 atoms, 9 k-points): 15 s and 32 s (spin-polarised) on 16 vCPUs (AMD EPYC).", "Our DFT code, r²SCAN relaxation (74 atoms, 9 k-points, 8 steps): 6 s on one H100 GPU.", "Our DFT code, r²SCAN relaxation (74 atoms, 32 k-points, 2 steps): 40 s on 16 vCPUs (AMD EPYC).", "Our DFT code, r²SCAN single point with band energies, 3 runs (74 atoms, 9 k-points): from 60 s (bands at 27 k-points) to 95 s (bands at 45 k-points) on 16 vCPUs (AMD EPYC), summing to 4.0 min.", "Our DFT code, r²SCAN+SOC single point with band energies (74 atoms, 9 k-points, bands at 11 k-points): 2.1 min on 16 vCPUs (AMD EPYC).", "Together these used 2.0 vCPU-hours and 6 s of an H100."]}}